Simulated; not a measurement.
{"formula": "LiPb2CeS4", "space_group": "P2/m", "property": "band gap", "method": {"name": "HSE06, without phonons or spin–orbit coupling", "program": "dft", "known_error": "We have no test on such magnets, and in our tests on 44 magnetic insulators of 3d metals HSE06 missed the measured gap by 0.7 eV on average."}, "notes": ["Whether the gap is direct is judged in the zone of the magnetic cell, which is twice as large as the crystal's primitive cell and folds its bands.", "Spin–orbit coupling, which is left out, may narrow this gap.", "In our tests on 186 insulators with lead, it took 0.3 eV off the gap in the median, and up to 1.4.", "HSE06 with spin–orbit coupling isn't set up here for magnets.", "The remaining notes are on the crystal's structure and ground state.", "r²SCAN leaves the 4f electron of trivalent Ce at the Fermi level, which can make an insulator a metal. A partly filled 4f shell has several states in r²SCAN, and a calculation can end in one that is up to 0.1 eV per atom above the lowest.", "r²SCAN can choose the wrong magnetic order, or give one to a crystal that really has none."], "caution": "The crystal's structure or ground state is in some doubt; see the notes after the results.", "structure": {"cell": {"a": 6.983, "b": 4.157, "c": 7.229, "beta": 108.66}, "sites": [["Li", "1a", 0, 0, 0], ["Pb", "1f", 0, 0.5, 0.5], ["Pb", "1g", 0.5, 0, 0.5], ["Ce", "1e", 0.5, 0.5, 0], ["S", "2m", 0.2511, 0, 0.7684], ["S", "2n", 0.247, 0.5, 0.2351]], "relaxed_in": "r²SCAN", "starting_structure": "a calculated one from the Alexandria database"}, "values": {"band_gap_eV": 2.2, "gap_type": "direct", "least_direct_gap_eV": 2.2, "band_gap_with_spin_orbit_eV": null}, "ground_state": {"method": "r²SCAN", "program": "dft", "energy_above_hull_meV_per_atom": 49, "band_gap_eV": 0.9, "magnetic_order": "antiferromagnetic", "kind_of_order_is_decided_in_this_method": false}, "notes_on_the_results": {"notes": ["The remaining notes are on the crystal's structure and ground state.", "The magnetic order is undecided, since the lowest states are too close to rank with confidence.", "The magnetic order is in doubt, since the runs that ranked the orders may have filled the orbitals differently."]}, "run_times": {"this_property": ["HSE06 single point with band energies (16 atoms, 24 k-points, bands at 6 k-points, spin-polarised): 11 min on 16 vCPUs (Intel Xeon)."]}}